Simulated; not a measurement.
{"fragment": "SiFI3", "formula": "SiFI3", "face": "C54-TiSi₂(131)", "about": "Part of a network of reactions for the thermal atomic layer deposition of TiSi2 on itself. The slab was cut from the crystal at rev-vdW-DF2's lattice (a = 4.805, b = 8.267, c = 8.541 Å), and is 7.5 Å thick, with its lowest 50% of atoms held and Si and Ti outermost. In rev-vdW-DF2 its surface energy is 10% above that of the lowest face that was tried, (111), at chemical potentials midway between those of the film's equilibria with its two neighbouring solids. In rev-vdW-DF2's tests of this slab with Cl, CO and an adatom, a finer k-mesh than the energies' moved an energy of adsorption by up to 0.01 eV (0.8%), a wider cell (where the site was the same) by 0.008 eV (0.5%), and more held layers by 0.01 eV (0.7%), where the percentages are of those energies' mean size. By rev-vdW-DF2's static energies this ending would take up more Si even at the film's Si-poor limit, so a lone fragment here binds to a face that would probably be partly covered. The film is taken to be this form of the crystal, though it may grow in another, or be amorphous.", "method": "Plane-wave PAW DFT. rev-vdW-DF2 made the structures and vibrations, from starts that learned potentials proposed, and r²SCAN+rVV10, optB88-vdW and RPBE are single points on those structures. optB88-vdW is close kin to rev-vdW-DF2, so their agreement shows little, and RPBE has no dispersion, so it binds large fragments too weakly. A star marks what is adsorbed. Each fragment is alone in its cell on a clean face, where a film that grows is crowded and rough. Energies are electronic, with no zero-point energy unless they say so. The slab is Ti24Si48, with its lowest 36 atoms held, in a cell of 1.11 nm² by 25 Å, with a dipole correction. Its k-mesh is 2×2 shifted for structures and 3×3 shifted for energies, which are extrapolated from a Gaussian smearing of 0.2 eV. Each energy had a search for lower electronic states. rev-vdW-DF2's also tested for a magnet, and the other methods have spin only where it found one. Free molecules and solids were relaxed in rev-vdW-DF2 too, in cells and meshes of their own, and each method has one cutoff for them and the slab. Atoms count as bonded within 1.22 times the sum of their covalent radii plus 0.1 Å, and hollows of different stacking aren't told apart. Wavenumbers are with the slab held still, so by the reduced mass the stretch of a bond to one of its atoms is too low, by up to about half where that atom is much the lighter.", "search": "The learned potential PET-MAD relaxed 112 starts, which were made by bringing the free molecule down onto the face, and as that could put its centre on the slab, 72 more that were docked. It then tried 96 changes to the lowest. Another learned potential relaxed 144 more starts. DFT relaxed 5 of the proposed structures.", "known_errors": ["Against 9 binding energies of H, O and small molecules on Ru, Rh and Ir, derived from measurements, the mean absolute error was 0.33 eV (29% of the mean size) in rev-vdW-DF2, 0.49 (43%) in r²SCAN+rVV10, 0.33 (29%) in optB88-vdW and 0.29 (25%) in RPBE. In rev-vdW-DF2, all of them were too strong. RPBE's error is mostly that of NH₃ and two alkanes, which it binds too weakly or not at all. In rev-vdW-DF2, 7 differences between them of over 0.2 eV (0.61 on average) were 25% off, and 100% had the right sign. So rev-vdW-DF2 missed our pass mark (0.2 eV and 25%, with differences under 50% off and 85% right in sign). Trends between faces are barely tested. No measured case had a halogen, a precursor or a large ligand, or was on Mo or a compound.", "A random 75 early fragments were searched again, about three times as hard and from another seed. In rev-vdW-DF2 that found a state over 0.1 eV lower (3% of a mean formation energy) in 6 of them, by at most 0.8 eV. The larger ones among them had had about 50 to 65 starts on PET-MAD, where later ones have 112."], "first_starts_that_became_something_else_on_PET-MAD": {"SiFI2* + I*": 68, "SiFI* + 2 I*": 15, "SiF* + 3 I*": 6, "SiI* + F* + 2 I*": 2}, "adsorption_energy_eV": {"reaction": "SiFI3(g) → SiFI3*", "rev-vdW-DF2": -2.65, "r²SCAN+rVV10": -2.59, "optB88-vdW": -2.71, "RPBE": -1.13, "range": "1.58 eV, 70% of their mean size (0.12 eV without RPBE)", "signs": "agree"}, "formation_energy_eV": {"reaction": "HF(g) + SiH4(g) + 3 HI(g) → SiFI3* + 4 H2(g)", "rev-vdW-DF2": -5.81, "r²SCAN+rVV10": -5.92, "optB88-vdW": -5.98, "RPBE": -3.94, "range": "2.04 eV, 38% of their mean size (0.17 eV without RPBE)", "signs": "agree"}, "desorption": {"about": "Whole, by detailed balance with an ideal gas, assuming that every collision sticks with no barrier, on 15 sites a nm². It may react sooner. The adsorbate's atoms vibrate harmonically on a rigid slab, with imaginary modes and those under 50 cm⁻¹ raised to that, which understates the entropy of what is loosely bound.", "°C": [200, 300, 400], "rev-vdW-DF2_zero_point_change_on_adsorbing_eV": -0.02, "free_energy_of_adsorption_at_10_Pa_eV": {"rev-vdW-DF2": [-1.34, -1.08, -0.82], "r²SCAN+rVV10": [-1.29, -1.03, -0.77], "optB88-vdW": [-1.4, -1.14, -0.88], "RPBE": [0.18, 0.44, 0.7]}, "log10_rate_constant_per_s": {"rev-vdW-DF2": [-10.7, -6.0, -2.7], "r²SCAN+rVV10": [-10.1, -5.5, -2.3], "optB88-vdW": [-11.3, -6.5, -3.1], "RPBE": [5.5, 7.4, 8.7], "range": [16.8, 13.9, 11.8], "range_without_RPBE": [1.2, 1.0, 0.8]}}, "in_rev-vdW-DF2": {"bonded": "F to 1 Ti; Si to 1 Si; I to 1 Ti (×2)", "bonds_to_the_slab_Å": {"F1–Ti(s)": [2.1], "Si2–Si(s)": [2.56], "I3–Ti(s)": [2.72], "I4–Ti(s)": [2.87]}, "own_bonds_Å": {"F1–Si2": 1.77, "Si2–I3": 3.03, "Si2–I4": 2.86, "Si2–I5": 2.54}, "bader_charge_e": -0.91, "bader_charges_e": {"F1": -0.86, "Si2": 1.13, "I3": -0.43, "I4": -0.38, "I5": -0.37}, "work_function_eV": {"clean": 4.38, "with_it": 4.98}, "d_band_centre_of_the_bonded_atoms_when_clean_eV": 1.04, "largest_move_of_a_slab_atom_Å": 0.22, "wavenumbers_cm-1": "23 32 35 37 51 68 81 85 106 120 144 188 300 355 481", "poses_and_their_eV_above_it_on_the_structures_mesh": [["F to 1 Ti; Si to 1 Si; I to 1 Ti (×2)", 0.0], ["Si to 1 Si and 1 Ti; I to 1 Ti (×2); I to 2 Ti", 0.04]], "structure_Å": "F1 0.00 0.00 2.05; Si2 -1.69 0.41 2.37; I3 -2.62 -2.47 2.55; I4 -1.66 3.26 2.22; I5 -1.56 0.45 4.90; Ti(s) 0.55 -0.19 0.03; Si(s) -2.04 0.76 -0.14; Ti(s) -3.09 -3.40 0.04; Ti(s) -2.48 3.35 -0.53"}, "doubts": ["Some of these results are doubtful; see the notes after them."], "notes_on_the_results": {"doubts": ["In DFT 3 of its 5 starts didn't stay whole, and the lowest of those became SiFI2* + I*, so this minimum may be a high and short-lived one, whose energy is no guide to how strongly the face binds it."]}, "run_times": ["a search for a fragment's poses with the learned potential PET-MAD (77 atoms): 1,163 s on 16 vCPUs (AMD EPYC).", "relaxations with a learned potential, and not DFT (77 atoms): 23 s on one shared H100.", "rev-vdW-DF2 relaxation of a slab, 6 runs (72 to 77 atoms): 31 to 229 s each on 16 vCPUs (AMD EPYC, Intel Xeon).", "rev-vdW-DF2 single point on a slab, with a search for lower electronic states, 4 runs (72 to 77 atoms): 14 to 652 s each on 16 vCPUs (AMD EPYC, Intel Xeon).", "r²SCAN+rVV10 single point on a slab, with a search for lower electronic states, 2 runs (72 to 77 atoms): 104 to 244 s each on 16 vCPUs (AMD EPYC, Intel Xeon).", "optB88-vdW single point on a slab, with a search for lower electronic states, 2 runs (72 to 77 atoms): 31 to 54 s each on 16 vCPUs (AMD EPYC).", "RPBE single point on a slab, with a search for lower electronic states, 2 runs (72 to 77 atoms): 40 to 107 s each on 16 vCPUs (Intel Xeon).", "rev-vdW-DF2 force constants of an adsorbate by finite differences in the DFT code (77 atoms): 333 s on 16 vCPUs (AMD EPYC)."]}